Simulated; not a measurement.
{"formula": "CaMg3Br8", "space_group": "R-3m", "property": "Bader charges", "method": {"name": "r²SCAN+rVV10, with Bader's analysis of the density", "program": "our DFT code", "known_error": "In our tests on over 100 crystals, our DFT code's and VASP's mean charges of an element differed by 0.01 e in the median, and by about 0.3 e at most, in perchlorates, where our DFT code's match a calculation with all the electrons."}, "notes": ["A Bader charge is not an oxidation state: in a salt it's usually smaller, and in an alloy it also counts how the atoms share the space.", "Our own script averages the atoms' charges, and gives any maximum of the density on a bond between two like atoms of a non-metal or metalloid to those atoms.", "The remaining notes are on the crystal's structure and ground state.", "The gap of a halide in r²SCAN+rVV10 is typically 25 to 35% too narrow, by our tests."], "values": {"mean_charges_e": {"Ca": 1.54, "Mg": 1.71, "Br": -0.84}, "mean_basin_volumes_Å3": {"Ca": 13.1, "Mg": 6.0, "Br": 37.9}}, "structure": {"cell": {"a": 7.862, "c": 18.855}, "sites": [["Ca", "3a", 0, 0, 0], ["Mg", "9e", 0.5, 0, 0], ["Br", "6c", 0, 0, 0.2542], ["Br", "18h", 0.1575, 0.8425, 0.5859]], "relaxed_in": "r²SCAN+rVV10", "starting_structure": "a calculated one from the Alexandria database"}, "ground_state": {"method": "r²SCAN+rVV10", "program": "our DFT code", "energy_above_hull_meV_per_atom": 16, "magnetic_order": "none"}, "notes_on_the_results": {"notes": ["The remaining notes are on the crystal's structure and ground state.", "The crystal's relaxation began in space group C2/m with 12 atoms in the primitive cell, and ended within 0.03 Å of the higher symmetry of space group R-3m."]}, "run_times": {"this_property": ["Our DFT code, r²SCAN+rVV10 single point with Bader charges (12 atoms, 5×5×5 k-mesh): 22 s on 4 vCPUs (Intel Xeon)."]}}